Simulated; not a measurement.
{"formula": "Ba2Pd3As2", "space_group": "P2_1/c", "property": "orbital make-up of the electronic states", "method": {"name": "r²SCAN+rVV10, with Löwdin's projections of the states", "program": "our DFT code", "known_error": "In our tests on 61 crystals, our DFT code and VASP agreed within 0.05 eV on a centre and 1 point on a share nine times in ten, but another choice of orbitals often changes a share by 10 to 60% of itself, and typically moves a centre by 0.1 eV, or by 0.3 for an early metal's d and 0.7 for a metal's p."}, "notes": ["Our DFT code projects the states on free atoms' orbitals, made orthogonal by Löwdin's method, and our own script averages over energy, so counts and shares are approximate.", "A shell's centre is the mean energy of the middle 80% of its filled states, over all its element's atoms, and its marks are the means around their 10% and 90% points. Its count includes its share of the bonds, so a formally empty shell has one too.", "Energies are from the Fermi level, and states are counted down to −12 eV, or −17 for Ba 5p, As 4s and As 4p. A shell may have gaps between its marks, so its centre is a mean and needn't be a level. Weight in a distant band can pull a mark far out, and the centre too.", "Densities of states are of both spins, and are converged to about 5%, except beside narrow peaks and in dips. Those at the Fermi level are averaged over about 0.1 eV, so beside a steep edge they take in its tail.", "The rest of the states lies in shells that aren't named, such as most elements' outer s, or in no orbital, as between the atoms. Most metals' empty p shells aren't projected on, so their neighbours' counts and shares take in part of that weight.", "The empty d shell of Ba is projected on for the shares, and not for the counts.", "The d shell of Ba is wide enough to take in part of the neighbours' states, so its weight at the Fermi level can be too high.", "These states are calculated without spin–orbit coupling, which would split Ba 5p."], "structure": {"cell": {"a": 6.569, "b": 6.879, "c": 8.363, "beta": 112.03}, "sites": [["Ba", "4e", 0.2026, 0.1184, 0.3864], ["Pd", "2a", 0, 0, 0], ["Pd", "4e", 0.4113, 0.5881, 0.3433], ["As", "4e", 0.3311, 0.6908, 0.6024]], "relaxed_in": "r²SCAN+rVV10", "starting_structure": "a calculated one from the Alexandria database"}, "values": {"filled_shells": {"Ba 5p": {"electrons_per_atom": 6.0, "centre_eV": -13.94, "lower_mark_eV": -14.2, "upper_mark_eV": -13.4}, "Pd 4d": {"electrons_per_atom": 9.4, "centre_eV": -3.11, "lower_mark_eV": -4.8, "upper_mark_eV": -1.8}, "As 4s": {"electrons_per_atom": 1.7, "centre_eV": -11.38, "lower_mark_eV": -12.2, "upper_mark_eV": -7.4}, "As 4p": {"electrons_per_atom": 4.1, "centre_eV": -3.26, "lower_mark_eV": -5.4, "upper_mark_eV": -0.7}}, "states_at_the_fermi_level_per_eV_per_atom": 0.15, "mean_states_per_eV_per_atom_in_ranges_from_the_fermi_level": {"−1.5 to 0 eV": 0.5, "−0.3 to 0 eV": 0.25, "0 to 0.3 eV": 0.21, "0 to 1.5 eV": 0.38}, "shares_at_the_fermi_level_percent": {"Pd 4d": 33, "As 4p": 33, "Ba 5d": 21, "As 4s": 3, "the rest": 10}, "states_at_the_fermi_level_per_eV_per_atom_of_its_element": {"Ba 5d": 0.11, "Pd 4d": 0.11, "As 4s": 0.014, "As 4p": 0.17}}, "ground_state": {"method": "r²SCAN+rVV10", "program": "our DFT code", "energy_above_hull_meV_per_atom": 60, "magnetic_order": "none"}, "notes_on_the_results": {"notes": ["Within 1.5 eV of the Fermi level the density of states, per eV and atom and averaged over about 0.1 eV, is highest (0.76) at −1.25 eV. Within 1.5 eV of the Fermi level it is lowest (0.12) at −0.05 eV."]}, "run_times": {"this_property": ["Our DFT code, r²SCAN+rVV10 single point with density of states, 2 runs (14 atoms, 150 k-points, 990-point k-mesh for the density of states): 80 to 99 s each on 16 vCPUs (AMD EPYC).", "Of these, the runs added for the analysis of the shells (methods run: r²SCAN+rVV10) used 26 vCPU-minutes.", "Of these, the runs added for the analysis of the Fermi level (methods run: r²SCAN+rVV10) used 21 vCPU-minutes.", "A calculation may also rest on runs that weren't added for it."]}}